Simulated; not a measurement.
{"formula": "Y2ScCu", "space_group": "Pnma", "property": "optical response and colour of a metal", "method": {"name": "r²SCAN", "program": "dft", "known_error": "In our tests on 21 metals, its reflectance near 633 nm missed the measured one by 4 percentage points in the median, but by 19 to 28 in copper, TiN and AuAl₂, and in an earlier test by 38 in VN."}, "notes": ["The spectrum is that of independent particles, without local fields or spin–orbit coupling. The free electrons' damping isn't calculated, but taken as 0.1 eV. The transitions between bands are smeared by 0.1 eV, and their lifetimes, which would smooth peaks and dips, are left out.", "A reflectance is a flat surface's at normal incidence, and the colour is that of its mirror reflection in daylight. They and ε are means over polarisations. The film is free-standing and has that mean ε, and the sunlight is AM1.5G. The sphere is far smaller than the wavelength, and a value for a range is a mean over photon energy.", "r²SCAN puts the filled d bands of Cu too high, so any transitions from them begin too low, in a true metal by some tenths of an eV.", "The lowest plasmon is taken as the first energy at which ε₁ rises through zero with an ε₂ under 2, or under 5 if that zero is sharp. The strongest peak of energy loss can lie far higher. Over 8 eV ε₁ often grazes zero, so the plasmon can be many eV wide, and another zero could have counted. Its energy hasn't been tested against measurement."], "structure": {"cell": {"a": 6.697, "b": 9.355, "c": 6.423}, "sites": [["Y", "8d", 0.2021, 0.0607, 0.1968], ["Sc", "4c", 0.0285, 0.25, 0.6282], ["Cu", "4c", 0.4194, 0.25, 0.4831]], "relaxed_in": "r²SCAN", "starting_structure": "a calculated one from the Alexandria database"}, "values": {"unscreened_plasma_energy_of_free_electrons_eV": 1.2, "least_unscreened_plasma_energy_over_polarisations_eV": 1.06, "polarisation_of_plasmon_and_onset": "along a", "lowest_plasmon_eV": 12.25, "interband_onset_eV": null, "reflectance_percent": {"450 nm": 51, "550 nm": 56, "633 nm": 55, "650 nm": 55}, "permittivity_at_633_nm": {"ε1": -1.9, "ε2": 19}, "interband_ε2": {"0.5 eV": 50, "0.75 eV": 42, "1 eV": 34, "1.25 eV": 31, "1.5 eV": 27, "2 eV": 19, "3 eV": 9.5, "5 eV": 4.8}, "plasmonic_quality_−ε1/ε2_at_633_nm": 0.1, "colour_CIELAB": {"L*": 79, "a*": -1, "b*": 4, "C*": 4}, "sunlight_absorbed_by_an_opaque_piece_percent": 43, "daylight_through_a_10_nm_film_percent": 26, "width_of_hyperbolic_range_eV": 0.0, "absorption_of_a_small_sphere_in_water_um2_per_um3": {"400 to 700 nm": 21, "700 to 1350 nm": 5.0}, "mean_interband_ε2_from_800_to_2500_nm": 37}, "ground_state": {"method": "r²SCAN", "program": "dft", "energy_above_hull_meV_per_atom": 45, "magnetic_order": "none"}, "notes_on_the_results": {"notes": ["The free electrons' plasma energy is 1.20 eV (1.4 along a, 1.2 along b and 1.1 along c). The plasmon is given for light polarised along a, where the crystal conducts best. With the transitions between bands, the lowest plasmon lies at 12.25 eV, where that polarisation's ε₁ rises through zero and ε₂, with the free electrons' part, is 0.36.", "Up to 8 eV, the mean ε₂ of the transitions between bands has a local peak of 4.5 at 7.0 eV. For light polarised along a, the ε₂ of the transitions between bands is already over 1 at 0.3 eV, the lowest energy that is looked at, so no onset is given. A clear window, in which it stays under 1 just above the plasmon, is looked for only where the plasmon lies under 5 eV.", "At 633 nm, by axis, ε is −1.9 + 19i along a, −4.4 + 19i along b and 0.63 + 20i along c. Depending on the polarisation, it reflects 55% along a, 58% along b and 53% along c, a contrast of 5 points.", "The absorption of a small sphere of it in water has no strong, clear peak between 0.5 and 5 eV, but rises to 93 μm² per μm³ by 5 eV. The sphere's plasmon needs ε₁ near −3.5 and a small ε₂.", "From 6.08 eV to 6.90 eV, ε₁ is negative for one polarisation and positive for another, and that is the widest of several such stretches. But to count as hyperbolic it has to be larger in size than ε₂ in both, and no such range is 0.05 eV wide. Within that stretch it comes nearest at 6.36 eV, where ε is −1.1 + 3.8i along a, 1.2 + 3.7i along b and −1.0 + 2.8i along c."]}, "run_times": {"this_property": ["r²SCAN single point with independent-particle optics (16 atoms, 150 k-points, 75-point k-mesh for the optics, 277 bands, k·p interpolation between the k-points): 4.2 min on 4 vCPUs (Intel Xeon)."]}}